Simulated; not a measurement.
{"formula": "K4ZnP2", "space_group": "R-3m", "property": "large polarons", "method": {"name": "r²SCAN+rVV10, by Fröhlich's model and Feynman's solution of it, from the band masses, the Born charges and the vibrations at Γ, with the response to a field in r²SCAN", "program": "dft", "known_error": "In our tests on six simple semiconductors and halides, the electrons' coupling lay within 20% of the value that follows from measurements in five (listed by Devreese, arXiv:cond-mat/0004497) and was half of it in CuCl (whose measured phonon we took from memory), and holes, edges of d or f bands and compounds of Pb, Bi or Po weren't tested."}, "notes": ["Masses are in electron masses, at the polar phonons' energy from each band edge, and α is the Fröhlich coupling. The model leaves out short-range forces, which can trap a carrier whatever its α.", "Here k is in the reciprocal vectors of the cell that is given.", "The remaining notes are on the crystal's structure and ground state.", "The gap in r²SCAN+rVV10 is typically 20 to 30% too narrow, by our tests."], "caution": "Some of these results are doubtful; see the notes after them.", "structure": {"cell": {"a": 5.591, "c": 25.972}, "sites": [["K", "6c", 0, 0, 0.2084], ["K", "6c", 0, 0, 0.384], ["Zn", "3a", 0, 0, 0], ["P", "6c", 0, 0, 0.0844]], "relaxed_in": "r²SCAN+rVV10", "starting_structure": "a measured one from the Crystallography Open Database"}, "values": {"electron_frohlich_coupling": 1.42, "electron_polaron_binding_meV": 32, "electron_polaron_mass_m_e": 0.38, "hole_frohlich_coupling": 5.27, "hole_polaron_binding_meV": 127, "hole_polaron_mass_m_e": null, "mean_longitudinal_polar_phonon_meV": 22}, "ground_state": {"method": "r²SCAN+rVV10", "program": "dft", "energy_above_hull_meV_per_atom": 0, "magnetic_order": "none"}, "notes_on_the_results": {"notes": ["ε∞ is 4.24 and ε₀ is 7.63, and 1/ε∞ − 1/ε₀, as a mean over directions, is 0.104. The longitudinal polar modes that screen most lie between 10 and 53 meV. One mean stands for them only roughly.", "Electrons, at Γ: the conductivity mass is 0.29, and α uses ⟨√m⟩² = 0.29. Summed over the polar modes, α is 1.42, and with a mean phonon of 23 meV the length √(ħ/2mω) is 24.0 Å. The polaron is bound by 32.5 meV, and its mass is 0.38.", "Holes, at the zone-boundary point k = (0, 0.5, 1): the conductivity mass is 2.7, and α uses ⟨√m⟩² = 4.1. Summed over the polar modes, α is 5.27, and with a mean phonon of 22 meV the length √(ħ/2mω) is 6.5 Å. The polaron is bound by 127 meV, and its mass is 56. With the band's anisotropy, the coupling is taken to add to the polaron's mass as α = 7.47 would in a round band. By direction and band, the masses run from about 1.2 to 25 or more, so one mass stands for them only roughly. The polaron's mass counts as no value, since at so strong a coupling it rises steeply with any error in α, and the carrier may trap itself.", "With so narrow a calculated gap, ε∞ and a light band's mass can be far off, and the polarons' values with them."]}, "run_times": {"this_property": ["r²SCAN+rVV10 finite-difference Γ-point phonons with their ground state (7 atoms, 108 k-points): 13 s on 16 vCPUs (AMD EPYC).", "r²SCAN DFPT permittivity and Born charges with their ground state (7 atoms, 108 k-points, further k-points of its own for the field's response): 15 s on 16 vCPUs (AMD EPYC).", "r²SCAN+rVV10 single point with band energies (7 atoms, 49 k-points, bands at 56 k-points): 25 s on 4 vCPUs (Intel Xeon).", "r²SCAN+rVV10 single point with band energies (7 atoms, 49 k-points, bands at 98 k-points): 7 s on 16 vCPUs (Intel Xeon).", "Together these used 11 vCPU-minutes."]}}